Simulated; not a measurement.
{"formula": "TaCoP", "space_group": "Pnma", "property": "barrier to an atom's migration", "of": {"atom": "Co", "mechanism": "interstitial", "path": "the easiest that leads in all three directions"}, "method": {"name": "r²SCAN in a supercell, on paths from nudged elastic bands in the learned potential PET-OMat", "program": "The DFT code, with UPET 0.3.1 and ASE 3.30 for the paths", "known_error": ""}, "notes": ["The barrier is the least energy, above the lowest form of one isolated interstitial, at which the hops that were found join into one network in three directions. The energy to make the interstitial, its binding to other defects, and zero-point motion are left out.", "The supercell has 48 atoms and repeats every 9.2 Å, with the crystal's lattice held. The interstitial is neutral, since the crystal is a metal.", "The potential's own figures and the hops' lengths come from structures that the learned potential PET-OMat relaxed and DFT didn't. The potential was trained on PBE.", "Within one search, any second potential only recalculates the energies, with no atom moved, and its figures aren't given here.", "The search follows a limited number of forms and hops, and can miss a lower path.", "Fixed settings of the search for hops, unless a run says otherwise: BFGS relaxes the defect's forms to 0.015 eV/Å or for 150 steps, whichever comes first. Each hop is first relaxed halfway along, in up to 5 of the roomiest ways past the atoms in between. Only hops that may bear on a barrier, and a few more, get a band, by one of those ways. Another way gets one only if its middle lies below that band's top, so a lower way can be missed. A band starts with 5 to 9 images between its ends, and has springs of 1 eV/Å² and the improved tangent. FIRE moves it to 0.3 eV/Å or for 25 steps, and then, with its top image climbing and looser limits for the others, to 0.04 eV/Å or for 80 steps. A band that passes a resting place is split there. A top image that hasn't settled is then moved on its own, by BFGS. A hop is given up if its ends relax to other places, if over 0.12 eV/Å is left on its top image, or if an atom jumps over 2.2 Å between images. In a larger cell BFGS relaxes each form and saddle to 0.01 eV/Å or for 110 steps, with a saddle kept from moving along its unstable mode, or along its band if none is found. It counts as lost there if its fastest atom's distance to one of its 4 nearest neighbours changes by over 0.3 Å. Any band still running 120 minutes into the search is stopped, and so is any relaxation at 180 minutes.", "Fixed settings of the denser bands in PET-OMat: up to 12 hops that still have no saddle, and may decide the easiest path or the barrier that was asked for, get such bands from two starts, and keep the lower. Those have 7 to 35 images between their ends, whatever number the run has set, and springs of 5 eV/Å². FIRE moves them whole for up to 250 steps, and only then do their top images climb, by BFGS. They are given up 220 minutes into the search, and in this potential the search's other two limits on time are 180 minutes longer than usual.", "Fixed settings of DFT's correction of a hop: it takes up to 10 quasi-Newton steps, which start from the potential's force constants and move no atom over 0.2 Å. They end once the next is predicted to change the energy by under 0.02 eV, or 0.06 after the last that is allowed, and that change is added. A saddle whose first forces reach 0.15 eV/Å (rms) is also tested by a step off it, if any step is left.", "The values leave out spin–orbit coupling.", "The remaining notes are on the crystal's structure and ground state.", "r²SCAN can give a metal moments that are too large, or that the real one lacks, and can choose the wrong order."], "caution": "Some of these results are doubtful; see the notes after them.", "structure": {"cell": {"a": 6.073, "b": 3.566, "c": 6.94}, "sites": [["Ta", "4c", 0.0223, 0.25, 0.1717], ["Co", "4c", 0.1439, 0.25, 0.5656], ["P", "4c", 0.2795, 0.25, 0.8796]], "relaxed_in": "r²SCAN", "starting_structure": "a calculated one from the Materials Project"}, "values": {"barrier_in_all_three_directions_eV": 1.65, "hops_calculated_in_DFT": [{"between": "form B and form C", "atoms_move_by_Å": [2.2, 1.52, 1.0], "saddle_above_the_lowest_form_eV": 1.32}, {"between": "form A and form C", "atoms_move_in_step": false, "atoms_move_by_Å": [2.19, 1.92, 1.01], "saddle_above_the_lowest_form_eV": 1.61}, {"between": "form A and form B", "length_Å": 2.01, "direction": "in the ac plane", "saddle_above_the_lowest_form_eV": 1.61}, {"between": "form A and form C", "atoms_move_by_Å": [2.04, 1.0], "saddle_above_the_lowest_form_eV": 1.65}, {"between": "form A and form D", "length_Å": 1.87, "saddle_above_the_lowest_form_eV": 1.94}, {"between": "form B and form D", "length_Å": 2.41, "saddle_above_the_lowest_form_eV": 1.94}, {"between": "form C and form D", "atoms_move_by_Å": [1.98, 1.0], "saddle_above_the_lowest_form_eV": 1.94}, {"between": "form C and form D", "atoms_move_by_Å": [2.88, 1.0], "saddle_above_the_lowest_form_eV": 2.02}, {"between": "form A and form D", "atoms_move_by_Å": [1.92, 1.81], "saddle_above_the_lowest_form_eV": 2.03}], "energy_above_the_lowest_form_eV": {"form A": 0.0, "form B": 0.43}, "neighbours_of_the_atom_that_moves_farthest": {"at_the_limiting_saddle": "2 P at 2.07 to 2.29 Å, 2 Ta at 2.17 Å and 1 Co at 2.07 Å", "nearest_other_atom_there": "Co at 2.55 Å", "nearest_P_there_had_they_not_moved": "1.77 to 2.30 Å"}, "by_the_learned_potential_alone": {"barrier_in_all_three_directions_without_size_correction_eV": null, "energies_along_the_limiting_hop_without_size_correction_eV": [0.0, 0.01, 0.17, 0.44, 0.77, 1.06, 1.24, 1.29, 1.35, 1.45, 1.51, 1.42, 1.21, 1.01, 0.91, 1.0, 1.16, 1.22, 1.1, 0.95, 0.87], "limiting_hop_bows_by_Å": 1.0}}, "ground_state": {"method": "r²SCAN", "program": "dft", "energy_above_hull_meV_per_atom": 0, "magnetic_order": "ferromagnetic"}, "notes_on_the_results": {"notes": ["As the potential relaxes it in this supercell, without DFT, the interstitial can rest in several forms. Form A is at (0.10, 0.25, 0.84), with 1 P at 1.97 Å, 3 Ta at 2.25 to 2.44 Å and 1 Co at 2.25 Å. Form B, which is 0.19 eV higher, is at (0.13, 0.75, 0.17), with 1 P at 2.02 Å, 3 Ta at 2.24 to 2.57 Å and 1 Co at 2.08 Å. Form C, which is 0.88 eV higher, is a pair of Co atoms 1.99 Å apart, in place of one on a site of Co. Form D, which is 1.58 eV higher, is at (0.31, 0.25, 0.35), with 2 P at 2.04 Å, 2 Ta at 2.07 to 2.29 Å and 1 Co at 2.17 Å.", "The path also needs 1 other kind of hop, with a lower saddle, which this calculation left to the potential.", "The barrier isn't corrected for the strain between the defect and its periodic copies, which is often worth 0.1 eV. The potential's correction, from a cell of 288 atoms (15.7 Å), wasn't applied, since the potential misses r²SCAN's energy for a form or saddle here by over 0.2 eV. The potential's own barrier is about the same in both cells, at 1.51 and 1.47 eV.", "In the potential, and before any correction for the cell's size, the limiting hop has a resting place on the way, 0.60 eV below the saddle.", "The supercell's net moment is 6.5 μB with the interstitial at rest, and 9.0 at the saddle, where the moving Co has 0.1. Each was started from one pattern of spins, and other states of the spins or orbitals, which weren't searched, could shift the barrier.", "On the potential's interstitial and saddle, r²SCAN found forces of 0.21 eV/Å (rms). Relaxing them in r²SCAN moved atoms by up to 0.20 Å. That took 1 step for the interstitial and 2 steps for the saddle.", "Of 31 candidate hops, the potential has a finished band for 25. The search dropped 1 of the 31 beforehand, for lying over about 5 eV halfway or for sliding to another resting place. With no correction for the cell's size, it has the limiting hop's top at 1.51 eV. The lowest hops that this calculation left to the potential are one from form A to form B, of 1.43 Å along a, with its top at 0.80 eV; one from form C to form C, in which 3 atoms move together, by 1.58, 1.01 and 1.00 Å, at 1.24 eV; one from form A to form B, of 2.89 Å, at 2.03 eV by a path that bows 2.7 Å. Those with no finished band include one from form B to form D, of 2.25 Å in the ac plane, whose roughly relaxed middle lies at 1.80 eV.", "The easiest path, which crosses the crystal along b, takes 1.31 eV, by a calculation that rests partly on structures which only the potential relaxed.", "The potential's own barrier has no value, since the interstitial's forms shift against each other by 0.33 eV between supercells of 48 and 288 atoms. Taken as they stand, its energies give 1.51 eV in this supercell. PET-OMat takes no spins as input, and learned mostly from parallel ones."]}, "run_times": {"this_property": ["The learned potential PET-OMat, relaxations and nudged elastic bands for an interstitial's hops, then single points of the smaller cell in MACE-MPA-0 (49 atoms, at least 25 paths, minima and saddles relaxed again with 289 atoms): 3.6 h on 16 vCPUs (AMD EPYC).", "The learned potential PET-OMat, finite-difference Hessian to precondition DFT's steps, 11 runs (49 atoms): 20 to 38 s each on 4 vCPUs, summing to 5.0 min.", "r²SCAN single point, 32 runs (49 atoms, 105 k-points, spin-polarised): 2.2 to 5.8 min each on 16 vCPUs (AMD EPYC), summing to 2.0 h.", "Together these used 91 vCPU-hours."]}}